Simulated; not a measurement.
{"formula": "Na3As", "space_group": "Fm-3m", "property": "spin–orbit splittings at the band edges", "method": {"name": "r²SCAN with spin–orbit coupling", "program": "dft", "known_error": "In our tests on 11 semiconductors with no atom heavier than tellurium, r²SCAN's split-off energies were typically 5% under the measured ones (in Carrier and Wei, arXiv:cond-mat/0403409), while its gaps are usually too narrow, and its spin splittings have had only one test against measurement (Sakano et al., arXiv:1205.3005)."}, "notes": ["The bands, and so the gap, were made self-consistent with spin–orbit coupling, with no atom moved.", "The crystal has an inversion, which with time reversal keeps every level twofold, so no band's spins are split.", "The remaining notes are on the crystal's structure and ground state.", "A real form can lie above another if it is made at high pressure or temperature. DFT can also misrank two forms, as r²SCAN puts rutile above anatase, and hcp Co above bcc."], "caution": "The crystal's structure or ground state is in some doubt; see the notes after the results.", "values": {"r²SCAN_gap_without_the_coupling_eV": 0.87, "r²SCAN_gap_with_the_coupling_eV": 0.8, "valence_top_at": "Γ", "conduction_bottom_at": "Γ", "valence_split_off_energy_eV": 0.23, "valence_spin_splitting_meV": 0, "valence_spin_splitting_coefficient_α_eV_Å": 0, "conduction_spin_splitting_meV": 0, "conduction_spin_splitting_coefficient_α_eV_Å": 0}, "structure": {"cell": {"a": 7.075}, "sites": [["Na", "4a", 0, 0, 0], ["Na", "8c", 0.25, 0.25, 0.25], ["As", "4b", 0.5, 0.5, 0.5]], "relaxed_in": "r²SCAN", "starting_structure": "a calculated one from the Materials Project"}, "ground_state": {"method": "r²SCAN", "program": "dft", "energy_above_hull_meV_per_atom": 43, "magnetic_order": "none"}, "notes_on_the_results": {"notes": ["Without the coupling, the valence edge at Γ is a threefold level. With it, the edge there is fourfold, counting spins, and a twofold level lies 232 meV lower, which is the split-off energy.", "Without the coupling, the conduction edge isn't a threefold level that lies clear of the other bands, so it gets no split-off energy.", "The remaining notes are on the crystal's structure and ground state.", "The crystal lies 43 meV per atom above another structure of this formula, one from the Materials Project in space group P6_3cm.", "At its size, the gap in r²SCAN is typically 20 to 40% too narrow, by our tests, and can be under half the real one."]}, "run_times": {"this_property": ["r²SCAN+SOC single point with band energies (4 atoms, 6×6×6 k-mesh, with a search for the band edges over many further k-points): 4 s on 16 vCPUs (AMD EPYC)."]}}